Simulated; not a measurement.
{"formula": "LaS", "space_group": "Fm-3m", "property": "relaxed structure and ground state", "method": {"name": "revPBE", "program": "dft", "in_general": "The crystal is relaxed with density functional theory in a plane-wave PAW code, using revPBE, a GGA functional, with spin. DFT starts from a learned potential's guess (PET-MAD or PET-OMat) where that lies near the starting structure, and from the starting structure too where the guess goes far. A few collinear magnetic orders are tried wherever a moment survives, and the relaxation keeps the starting symmetry unless such an order lowers it. All this is at 0 K, for perfectly ordered crystals, without zero-point energy, spin–orbit coupling, a Hubbard U or long-range dispersion forces."}, "structure": {"cell": {"a": 5.916}, "sites": [["La", "4a", 0, 0, 0], ["S", "4b", 0.5, 0.5, 0.5]], "relaxed_in": "revPBE", "starting_structure": "a measured one from the Crystallography Open Database", "before_relaxation": {"space_group": "Fm-3m", "cell": {"a": 5.854}, "sites": [["La", "4a", 0, 0, 0], ["S", "4b", 0.5, 0.5, 0.5]]}}, "values": {"volume_Å3_per_atom": 25.88, "density_g_per_cm3": 5.48, "formation_energy_eV_per_atom": -2.093, "band_gap_eV": 0.0, "magnetic_order": "none"}, "measured": ["Measured at an unlisted temperature: a = 5.854 Å (High Temperature Science 2, 398, 1970; COD 1539531). The relaxed volume is 3.2% larger."], "notes_on_the_results": {"notes": ["Relaxed LaS: space group Fm-3m, 2 atoms in the primitive cell, 25.88 Å³ per atom, 5.48 g/cm³", "Neighbours: La has 6 S at 2.96 Å [LaS₆ octahedron]. S has 6 La at 2.96 Å.", "Formation energy: −2.093 eV per atom, from double hcp La (space group P6_3/mmc) and orthorhombic S₈ (space group Fddd).", "Magnetism: no moments. No lower state came from starting with parallel spins.", "Band gap (revPBE): none, so it is a metal. The density of states at the Fermi level, averaged over about 0.1 eV, is 0.64 per eV per atom."]}, "run_times": {"this_calculation": ["revPBE single point, 4 runs (2 atoms): from 1 s (1,024 k-points, light settings) to 4 s (1,024 k-points, spin-polarised, light settings) on 4 vCPUs (Intel Xeon), summing to 10 s.", "revPBE relaxation, 2 runs (2 atoms, 4 steps): 4 s (12×12×12 k-mesh) and 6 s (16×16×16 k-mesh) on 4 vCPUs (Intel Xeon).", "revPBE single point with band energies (2 atoms, 1,024 k-points, bands at 145 k-points): 2 s on 4 vCPUs (Intel Xeon).", "Together these used 88 vCPU-seconds."]}}